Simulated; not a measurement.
{"formula": "BPN3H9", "space_group": "P2_1/c", "property": "effective masses", "method": {"name": "r²SCAN+rVV10 without spin–orbit coupling or phonons, as the bare bands' conductivity masses, averaged over each edge's carriers at 300 K", "program": "The DFT code and BoltzTraP2 26.3.1"}, "notes": ["A carrier's mass is the harmonic mean over directions.", "The distance to the next band is the least at one k-point, among the states within 0.1 eV of the edge.", "Coordinates of k are in the reciprocal axes of the conventional cell.", "The remaining notes are on the crystal's structure and ground state.", "In a crystal of molecules, the gap in r²SCAN+rVV10 was typically 35 to 45% narrower than by G₀W₀ in our tests."], "caution": "Some of these results are doubtful; see the notes after them.", "values": {"electron_mass_mₑ": 0.62, "electron_masses_by_direction_mₑ": {"along b": 0.56, "at 12° from a": 0.61, "at 12° from the normal to the ab plane": 0.72}, "electron_density_of_states_mass_mₑ": 0.61, "effective_density_of_conduction_states_at_300_K_per_cm3": 1.2e+19, "conduction_bottom_at": "Γ", "distance_to_the_next_conduction_band_eV": 0.2, "hole_mass_mₑ": 3.3, "hole_masses_by_direction_mₑ": {"at 2° from c": 1.5, "along b": 4.8, "at 2° from the normal to the bc plane": 32}, "hole_density_of_states_mass_mₑ": 4.8, "effective_density_of_valence_states_at_300_K_per_cm3": 2.7e+20, "valence_top_at": "near k = (0.32, 0, −0.03)", "distance_to_the_next_valence_band_eV": 0.0}, "structure": {"cell": {"a": 9.066, "b": 9.203, "c": 5.987, "beta": 100.39}, "sites": [["B", "4e", 0.2297, 0.0369, 0.0546], ["P", "4e", 0.2453, 0.5489, 0.8456], ["N", "4e", 0.0891, 0.6395, 0.8572], ["N", "4e", 0.2971, 0.083, 0.5333], ["N", "4e", 0.3717, 0.6737, 0.9492], ["H", "4e", -0.0076, 0.5956, 0.7724], ["H", "4e", 0.0785, 0.6908, 1.0037], ["H", "4e", 0.1425, 0.1376, 0.0565], ["H", "4e", 0.18, 0.5524, 0.412], ["H", "4e", 0.2522, 0.1828, 0.4936], ["H", "4e", 0.3015, 0.0593, 0.7004], ["H", "4e", 0.3547, 0.0792, 0.0397], ["H", "4e", 0.359, 0.7325, 0.3584], ["H", "4e", 0.4802, 0.6388, 0.9645]], "relaxed_in": "r²SCAN+rVV10", "starting_structure": "a measured one from the Crystallography Open Database"}, "ground_state": {"method": "r²SCAN+rVV10", "program": "dft", "energy_above_hull_meV_per_atom": 88, "magnetic_order": "none"}, "notes_on_the_results": {"notes": ["The valence band comes within 0.02 eV of its top at Γ too.", "The remaining notes are on the crystal's structure and ground state.", "Its volume ends 10% smaller than in the measured structure from which it began. The calculation leaves out thermal and zero-point expansion."], "on_the_method": {"known_error": "We have no test on crystals of molecules or on bands as narrow as its holes', whose masses depend strongly on the functional, and whose real carriers often hop as small polarons."}}, "run_times": {"this_property": ["r²SCAN+rVV10 single point with band energies, 6 runs (56 atoms, 24 k-points): from 4 s (bands at 1 k-point) to 28 s (bands at 320 k-points) on 16 vCPUs (AMD EPYC), summing to 1.7 min.", "BoltzTraP2, band interpolation and Boltzmann transport (56 atoms, 6 bands, 467 irreducible k-points): 4 s on 4 vCPUs (Intel Xeon).", "Together these used 28 vCPU-minutes."]}}